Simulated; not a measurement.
{"formula": "KTi4Cl11", "space_group": "P1", "property": "electric field gradients and quadrupole couplings", "method": {"name": "r²SCAN+U (U = 1.4 eV on Ti)", "program": "dft", "known_error": "In our tests on 74 crystals, none a known magnet or with a U, 83 quadrupole couplings lay typically 10% from the measured ones, but small ones can be far off, and in four salts with nearly degenerate d orbitals Fe's Mössbauer splittings were mostly 1.6 to 3 times too large."}, "notes": ["The gradients are for atoms at rest. Vzz is the tensor's principal value of largest size. A coupling is the size of eQVzz/h, for the isotope's tabulated quadrupole moment Q (Stone, IAEA, INDC(NDS)-0833, 2021). A site's number counts its element's sites in the structure's order.", "The gradients are those of the magnetic state, whose order, uneven filling of the orbitals or slight distortion can give a site a gradient or an asymmetry that the structure's symmetry forbids. Where it makes a site's atoms differ, the largest is given. An NQR line leaves out the hyperfine field of that order, which would split it.", "The remaining notes are on the crystal's structure and ground state.", "In our tests on five chlorides and bromides, the gap in r²SCAN with a U was up to 1.5 eV too narrow.", "r²SCAN+U can choose the wrong magnetic order, or give one to a crystal that really has none.", "With a U, an order of the d orbitals can distort a crystal far more than it really does."], "caution": "Some of these results are doubtful; see the notes after them.", "structure": {"cell": {"a": 7.181, "b": 12.625, "c": 18.098, "alpha": 89.29, "beta": 89.68, "gamma": 89.95}, "sites": [["K", "1a", 0, 0, 0], ["K", "1a", 0.0054, 0.5, 0.9963], ["K", "1a", 0.4963, 0.0725, 0.4979], ["K", "1a", 0.5035, 0.5725, 0.5069], ["Ti", "1a", 0.0012, 0.2113, 0.58], ["Ti", "1a", 0.0032, 0.2115, 0.416], ["Ti", "1a", 0.0031, 0.7121, 0.5841], ["Ti", "1a", 0.2411, 0.287, 0.7491], ["Ti", "1a", 0.2484, 0.7866, 0.7507], ["Ti", "1a", 0.2516, 0.2866, 0.2481], ["Ti", "1a", 0.2543, 0.7868, 0.2503], ["Ti", "1a", 0.4995, 0.3617, 0.0802], ["Ti", "1a", 0.4992, 0.8616, 0.9182], ["Ti", "1a", 0.5011, 0.3619, 0.9159], ["Ti", "1a", 0.5031, 0.8611, 0.0831], ["Ti", "1a", 0.748, 0.7878, 0.7521], ["Ti", "1a", 0.7514, 0.2867, 0.2481], ["Ti", "1a", 0.7542, 0.7855, 0.2518], ["Ti", "1a", 0.7609, 0.2869, 0.7492], ["Ti", "1a", 0.9999, 0.7115, 0.4195], ["Cl", "1a", 0.001, 0.5564, 0.5033], ["Cl", "1a", 0.0017, 0.0557, 0.4997], ["Cl", "1a", 0.0107, 0.8702, 0.3298], ["Cl", "1a", 0.0183, 0.7016, 0.1797], ["Cl", "1a", 0.2373, 0.2944, 0.4974], ["Cl", "1a", 0.2386, 0.7932, 0.5002], ["Cl", "1a", 0.2442, 0.1372, 0.6601], ["Cl", "1a", 0.2459, 0.6372, 0.3396], ["Cl", "1a", 0.2482, 0.6352, 0.6612], ["Cl", "1a", 0.2494, 0.1348, 0.34], ["Cl", "1a", 0.253, 0.437, 0.838], ["Cl", "1a", 0.2536, 0.4384, 0.1563], ["Cl", "1a", 0.2539, 0.9372, 0.8412], ["Cl", "1a", 0.2574, 0.9377, 0.1628], ["Cl", "1a", 0.264, 0.7804, 0.0029], ["Cl", "1a", 0.2657, 0.2784, 0.999], ["Cl", "1a", 0.4891, 0.871, 0.3224], ["Cl", "1a", 0.4983, 0.7018, 0.1724], ["Cl", "1a", 0.5011, 0.5174, 0.9967], ["Cl", "1a", 0.5018, 0.0167, 0.9995], ["Cl", "1a", 0.5022, 0.2048, 0.8278], ["Cl", "1a", 0.5043, 0.7026, 0.8313], ["Cl", "1a", 0.5053, 0.3695, 0.6783], ["Cl", "1a", 0.5106, 0.2026, 0.1693], ["Cl", "1a", 0.5132, 0.8721, 0.6785], ["Cl", "1a", 0.5138, 0.3712, 0.3195], ["Cl", "1a", 0.7381, 0.78, 0.9997], ["Cl", "1a", 0.739, 0.2814, 0.9984], ["Cl", "1a", 0.7451, 0.4364, 0.1593], ["Cl", "1a", 0.7449, 0.938, 0.8372], ["Cl", "1a", 0.7484, 0.4368, 0.8363], ["Cl", "1a", 0.7484, 0.9363, 0.1589], ["Cl", "1a", 0.7544, 0.6347, 0.3443], ["Cl", "1a", 0.7567, 0.6384, 0.6654], ["Cl", "1a", 0.7581, 0.1367, 0.3368], ["Cl", "1a", 0.7592, 0.1373, 0.6618], ["Cl", "1a", 0.7628, 0.2913, 0.4979], ["Cl", "1a", 0.765, 0.7938, 0.5017], ["Cl", "1a", 0.9844, 0.7023, 0.8243], ["Cl", "1a", 0.9893, 0.2019, 0.1767], ["Cl", "1a", 0.9924, 0.3705, 0.3269], ["Cl", "1a", 0.9918, 0.8709, 0.6712], ["Cl", "1a", 0.9965, 0.1999, 0.8242], ["Cl", "1a", 0.9994, 0.3722, 0.6668]], "relaxed_in": "r²SCAN+U (U = 1.4 eV on Ti)", "starting_structure": "a calculated one from the Materials Project"}, "values": {"sites": {"K1": {"Vzz_1e21_V_per_m2": -0.25, "asymmetry": 0.12, "isotope": "39K", "quadrupole_coupling_size_MHz": 0.372, "highest_NQR_line_MHz": 0.186}, "K2": {"Vzz_1e21_V_per_m2": 0.161, "asymmetry": 0.83, "isotope": "39K", "quadrupole_coupling_size_MHz": 0.234, "highest_NQR_line_MHz": 0.13}, "K3": {"Vzz_1e21_V_per_m2": -0.163, "asymmetry": 0.45, "isotope": "39K", "quadrupole_coupling_size_MHz": 0.237, "highest_NQR_line_MHz": 0.123}, "K4": {"Vzz_1e21_V_per_m2": -0.29, "asymmetry": 0.15, "isotope": "39K", "quadrupole_coupling_size_MHz": 0.42, "highest_NQR_line_MHz": 0.211}, "Ti1": {"Vzz_1e21_V_per_m2": 6.03, "asymmetry": 0.07, "isotope": "49Ti", "quadrupole_coupling_size_MHz": 36.0, "highest_NQR_line_MHz": 7.71}, "Ti2": {"Vzz_1e21_V_per_m2": 6.17, "asymmetry": 0.17, "isotope": "49Ti", "quadrupole_coupling_size_MHz": 36.9, "highest_NQR_line_MHz": 7.87}, "Ti3": {"Vzz_1e21_V_per_m2": 6.11, "asymmetry": 0.17, "isotope": "49Ti", "quadrupole_coupling_size_MHz": 36.5, "highest_NQR_line_MHz": 7.79}, "Ti4": {"Vzz_1e21_V_per_m2": 4.69, "asymmetry": 0.77, "isotope": "49Ti", "quadrupole_coupling_size_MHz": 28.0, "highest_NQR_line_MHz": 5.62}, "Ti5": {"Vzz_1e21_V_per_m2": -4.6, "asymmetry": 0.48, "isotope": "49Ti", "quadrupole_coupling_size_MHz": 27.5, "highest_NQR_line_MHz": 5.74}, "Ti6": {"Vzz_1e21_V_per_m2": -4.7, "asymmetry": 0.48, "isotope": "49Ti", "quadrupole_coupling_size_MHz": 28.0, "highest_NQR_line_MHz": 5.87}, "Ti7": {"Vzz_1e21_V_per_m2": 5.86, "asymmetry": 0.36, "isotope": "49Ti", "quadrupole_coupling_size_MHz": 35.0, "highest_NQR_line_MHz": 7.4}, "Ti8": {"Vzz_1e21_V_per_m2": 6.19, "asymmetry": 0.17, "isotope": "49Ti", "quadrupole_coupling_size_MHz": 37.0, "highest_NQR_line_MHz": 7.9}, "Ti9": {"Vzz_1e21_V_per_m2": 5.78, "asymmetry": 0.48, "isotope": "49Ti", "quadrupole_coupling_size_MHz": 34.5, "highest_NQR_line_MHz": 7.22}, "Ti10": {"Vzz_1e21_V_per_m2": 6.36, "asymmetry": 0.17, "isotope": "49Ti", "quadrupole_coupling_size_MHz": 38.0, "highest_NQR_line_MHz": 8.11}, "Ti11": {"Vzz_1e21_V_per_m2": 5.81, "asymmetry": 0.48, "isotope": "49Ti", "quadrupole_coupling_size_MHz": 34.7, "highest_NQR_line_MHz": 7.26}, "Ti12": {"Vzz_1e21_V_per_m2": 6.0, "asymmetry": 0.36, "isotope": "49Ti", "quadrupole_coupling_size_MHz": 35.9, "highest_NQR_line_MHz": 7.58}, "Ti13": {"Vzz_1e21_V_per_m2": 5.93, "asymmetry": 0.34, "isotope": "49Ti", "quadrupole_coupling_size_MHz": 35.4, "highest_NQR_line_MHz": 7.51}, "Ti14": {"Vzz_1e21_V_per_m2": -4.56, "asymmetry": 0.48, "isotope": "49Ti", "quadrupole_coupling_size_MHz": 27.2, "highest_NQR_line_MHz": 5.7}, "Ti15": {"Vzz_1e21_V_per_m2": 5.59, "asymmetry": 0.28, "isotope": "49Ti", "quadrupole_coupling_size_MHz": 33.4, "highest_NQR_line_MHz": 7.1}, "Ti16": {"Vzz_1e21_V_per_m2": 6.21, "asymmetry": 0.17, "isotope": "49Ti", "quadrupole_coupling_size_MHz": 37.1, "highest_NQR_line_MHz": 7.92}, "Cl1": {"Vzz_1e21_V_per_m2": -6.62, "asymmetry": 0.37, "Vzz_axis": "along a", "isotope": "35Cl", "quadrupole_coupling_size_MHz": 13.1, "highest_NQR_line_MHz": 6.69}, "Cl2": {"Vzz_1e21_V_per_m2": -6.6, "asymmetry": 0.38, "Vzz_axis": "along a", "isotope": "35Cl", "quadrupole_coupling_size_MHz": 13.0, "highest_NQR_line_MHz": 6.68}, "Cl3": {"Vzz_1e21_V_per_m2": 2.49, "asymmetry": 0.42, "Vzz_axis": "at 18° to its shortest bond (to Ti)", "isotope": "35Cl", "quadrupole_coupling_size_MHz": 4.93, "highest_NQR_line_MHz": 2.54}, "Cl4": {"Vzz_1e21_V_per_m2": -7.83, "asymmetry": 0.4, "Vzz_axis": "at 90° to its shortest bond (to Ti)", "isotope": "35Cl", "quadrupole_coupling_size_MHz": 15.5, "highest_NQR_line_MHz": 7.94}, "Cl5": {"Vzz_1e21_V_per_m2": -5.74, "asymmetry": 0.72, "Vzz_axis": "at 88° to its shortest bond (to Ti)", "isotope": "35Cl", "quadrupole_coupling_size_MHz": 11.3, "highest_NQR_line_MHz": 6.15}, "Cl6": {"Vzz_1e21_V_per_m2": -5.7, "asymmetry": 0.72, "Vzz_axis": "at 88° to its shortest bond (to Ti)", "isotope": "35Cl", "quadrupole_coupling_size_MHz": 11.3, "highest_NQR_line_MHz": 6.09}, "Cl7": {"Vzz_1e21_V_per_m2": -6.5, "asymmetry": 0.37, "Vzz_axis": "at 87° to its shortest bond (to Ti)", "isotope": "35Cl", "quadrupole_coupling_size_MHz": 12.8, "highest_NQR_line_MHz": 6.57}, "Cl8": {"Vzz_1e21_V_per_m2": -7.01, "asymmetry": 0.61, "Vzz_axis": "at 87° to its shortest bond (to Ti)", "isotope": "35Cl", "quadrupole_coupling_size_MHz": 13.8, "highest_NQR_line_MHz": 7.34}, "Cl9": {"Vzz_1e21_V_per_m2": -5.92, "asymmetry": 0.32, "Vzz_axis": "at 88° to its shortest bond (to Ti)", "isotope": "35Cl", "quadrupole_coupling_size_MHz": 11.7, "highest_NQR_line_MHz": 5.94}, "Cl10": {"Vzz_1e21_V_per_m2": -5.87, "asymmetry": 0.32, "Vzz_axis": "at 89° to its shortest bond (to Ti)", "isotope": "35Cl", "quadrupole_coupling_size_MHz": 11.6, "highest_NQR_line_MHz": 5.89}, "Cl11": {"Vzz_1e21_V_per_m2": -6.28, "asymmetry": 0.49, "Vzz_axis": "at 89° to its shortest bond (to Ti)", "isotope": "35Cl", "quadrupole_coupling_size_MHz": 12.4, "highest_NQR_line_MHz": 6.45}, "Cl12": {"Vzz_1e21_V_per_m2": -5.86, "asymmetry": 0.32, "Vzz_axis": "at 89° to its shortest bond (to Ti)", "isotope": "35Cl", "quadrupole_coupling_size_MHz": 11.6, "highest_NQR_line_MHz": 5.89}, "Cl13": {"Vzz_1e21_V_per_m2": -6.0, "asymmetry": 0.37, "Vzz_axis": "at 88° to its shortest bond (to Ti)", "isotope": "35Cl", "quadrupole_coupling_size_MHz": 11.8, "highest_NQR_line_MHz": 6.05}, "Cl14": {"Vzz_1e21_V_per_m2": -6.88, "asymmetry": 0.56, "Vzz_axis": "at 86° to its shortest bond (to Ti)", "isotope": "35Cl", "quadrupole_coupling_size_MHz": 13.6, "highest_NQR_line_MHz": 7.14}, "Cl15": {"Vzz_1e21_V_per_m2": -5.72, "asymmetry": 0.7, "Vzz_axis": "at 89° to its shortest bond (to Ti)", "isotope": "35Cl", "quadrupole_coupling_size_MHz": 11.3, "highest_NQR_line_MHz": 6.09}, "Cl16": {"Vzz_1e21_V_per_m2": -5.81, "asymmetry": 0.72, "Vzz_axis": "at 88° to its shortest bond (to Ti)", "isotope": "35Cl", "quadrupole_coupling_size_MHz": 11.5, "highest_NQR_line_MHz": 6.21}, "Cl17": {"Vzz_1e21_V_per_m2": -7.89, "asymmetry": 0.4, "Vzz_axis": "at 90° to its shortest bond (to Ti)", "isotope": "35Cl", "quadrupole_coupling_size_MHz": 15.6, "highest_NQR_line_MHz": 8.0}, "Cl18": {"Vzz_1e21_V_per_m2": 2.33, "asymmetry": 0.51, "Vzz_axis": "at 15° to its shortest bond (to Ti)", "isotope": "35Cl", "quadrupole_coupling_size_MHz": 4.6, "highest_NQR_line_MHz": 2.4}, "Cl19": {"Vzz_1e21_V_per_m2": -6.63, "asymmetry": 0.37, "Vzz_axis": "along a", "isotope": "35Cl", "quadrupole_coupling_size_MHz": 13.1, "highest_NQR_line_MHz": 6.7}, "Cl20": {"Vzz_1e21_V_per_m2": -6.52, "asymmetry": 0.4, "Vzz_axis": "along a", "isotope": "35Cl", "quadrupole_coupling_size_MHz": 12.9, "highest_NQR_line_MHz": 6.6}, "Cl21": {"Vzz_1e21_V_per_m2": -2.12, "asymmetry": 0.37, "Vzz_axis": "at 67° to its shortest bond (to Ti)", "isotope": "35Cl", "quadrupole_coupling_size_MHz": 4.18, "highest_NQR_line_MHz": 2.14}, "Cl22": {"Vzz_1e21_V_per_m2": 2.33, "asymmetry": 0.51, "Vzz_axis": "at 15° to its shortest bond (to Ti)", "isotope": "35Cl", "quadrupole_coupling_size_MHz": 4.61, "highest_NQR_line_MHz": 2.4}, "Cl23": {"Vzz_1e21_V_per_m2": -8.22, "asymmetry": 0.36, "Vzz_axis": "at 90° to its shortest bond (to Ti)", "isotope": "35Cl", "quadrupole_coupling_size_MHz": 16.2, "highest_NQR_line_MHz": 8.29}, "Cl24": {"Vzz_1e21_V_per_m2": 2.5, "asymmetry": 0.32, "Vzz_axis": "at 17° to its shortest bond (to Ti)", "isotope": "35Cl", "quadrupole_coupling_size_MHz": 4.94, "highest_NQR_line_MHz": 2.51}, "Cl25": {"Vzz_1e21_V_per_m2": -7.91, "asymmetry": 0.39, "Vzz_axis": "at 90° to its shortest bond (to Ti)", "isotope": "35Cl", "quadrupole_coupling_size_MHz": 15.6, "highest_NQR_line_MHz": 8.01}, "Cl26": {"Vzz_1e21_V_per_m2": -7.72, "asymmetry": 0.41, "Vzz_axis": "at 90° to its shortest bond (to Ti)", "isotope": "35Cl", "quadrupole_coupling_size_MHz": 15.3, "highest_NQR_line_MHz": 7.84}, "Cl27": {"Vzz_1e21_V_per_m2": -5.72, "asymmetry": 0.7, "Vzz_axis": "at 89° to its shortest bond (to Ti)", "isotope": "35Cl", "quadrupole_coupling_size_MHz": 11.3, "highest_NQR_line_MHz": 6.1}, "Cl28": {"Vzz_1e21_V_per_m2": -5.59, "asymmetry": 0.74, "Vzz_axis": "at 88° to its shortest bond (to Ti)", "isotope": "35Cl", "quadrupole_coupling_size_MHz": 11.1, "highest_NQR_line_MHz": 6.01}, "Cl29": {"Vzz_1e21_V_per_m2": -6.99, "asymmetry": 0.59, "Vzz_axis": "at 87° to its shortest bond (to Ti)", "isotope": "35Cl", "quadrupole_coupling_size_MHz": 13.8, "highest_NQR_line_MHz": 7.29}, "Cl30": {"Vzz_1e21_V_per_m2": -6.84, "asymmetry": 0.58, "Vzz_axis": "at 86° to its shortest bond (to Ti)", "isotope": "35Cl", "quadrupole_coupling_size_MHz": 13.5, "highest_NQR_line_MHz": 7.13}, "Cl31": {"Vzz_1e21_V_per_m2": -6.5, "asymmetry": 0.55, "Vzz_axis": "at 89° to its shortest bond (to Ti)", "isotope": "35Cl", "quadrupole_coupling_size_MHz": 12.8, "highest_NQR_line_MHz": 6.74}, "Cl32": {"Vzz_1e21_V_per_m2": -5.97, "asymmetry": 0.38, "Vzz_axis": "at 88° to its shortest bond (to Ti)", "isotope": "35Cl", "quadrupole_coupling_size_MHz": 11.8, "highest_NQR_line_MHz": 6.04}, "Cl33": {"Vzz_1e21_V_per_m2": -5.96, "asymmetry": 0.33, "Vzz_axis": "at 88° to its shortest bond (to Ti)", "isotope": "35Cl", "quadrupole_coupling_size_MHz": 11.8, "highest_NQR_line_MHz": 6.0}, "Cl34": {"Vzz_1e21_V_per_m2": -6.9, "asymmetry": 0.64, "Vzz_axis": "at 86° to its shortest bond (to Ti)", "isotope": "35Cl", "quadrupole_coupling_size_MHz": 13.6, "highest_NQR_line_MHz": 7.27}, "Cl35": {"Vzz_1e21_V_per_m2": -6.97, "asymmetry": 0.59, "Vzz_axis": "at 86° to its shortest bond (to Ti)", "isotope": "35Cl", "quadrupole_coupling_size_MHz": 13.8, "highest_NQR_line_MHz": 7.28}, "Cl36": {"Vzz_1e21_V_per_m2": -6.73, "asymmetry": 0.44, "Vzz_axis": "at 88° to its shortest bond (to Ti)", "isotope": "35Cl", "quadrupole_coupling_size_MHz": 13.3, "highest_NQR_line_MHz": 6.85}, "Cl37": {"Vzz_1e21_V_per_m2": -5.53, "asymmetry": 0.75, "Vzz_axis": "at 88° to its shortest bond (to Ti)", "isotope": "35Cl", "quadrupole_coupling_size_MHz": 10.9, "highest_NQR_line_MHz": 5.95}, "Cl38": {"Vzz_1e21_V_per_m2": -5.72, "asymmetry": 0.71, "Vzz_axis": "at 87° to its shortest bond (to Ti)", "isotope": "35Cl", "quadrupole_coupling_size_MHz": 11.3, "highest_NQR_line_MHz": 6.11}, "Cl39": {"Vzz_1e21_V_per_m2": -7.98, "asymmetry": 0.38, "Vzz_axis": "at 90° to its shortest bond (to Ti)", "isotope": "35Cl", "quadrupole_coupling_size_MHz": 15.8, "highest_NQR_line_MHz": 8.07}, "Cl40": {"Vzz_1e21_V_per_m2": -7.8, "asymmetry": 0.4, "Vzz_axis": "at 90° to its shortest bond (to Ti)", "isotope": "35Cl", "quadrupole_coupling_size_MHz": 15.4, "highest_NQR_line_MHz": 7.91}, "Cl41": {"Vzz_1e21_V_per_m2": 2.51, "asymmetry": 0.32, "Vzz_axis": "at 17° to its shortest bond (to Ti)", "isotope": "35Cl", "quadrupole_coupling_size_MHz": 4.95, "highest_NQR_line_MHz": 2.52}, "Cl42": {"Vzz_1e21_V_per_m2": 2.54, "asymmetry": 0.47, "Vzz_axis": "at 18° to its shortest bond (to Ti)", "isotope": "35Cl", "quadrupole_coupling_size_MHz": 5.01, "highest_NQR_line_MHz": 2.6}, "Cl43": {"Vzz_1e21_V_per_m2": -8.4, "asymmetry": 0.18, "Vzz_axis": "at 90° to its shortest bond (to Ti)", "isotope": "35Cl", "quadrupole_coupling_size_MHz": 16.6, "highest_NQR_line_MHz": 8.34}, "Cl44": {"Vzz_1e21_V_per_m2": -2.25, "asymmetry": 0.28, "Vzz_axis": "at 74° to its shortest bond (to Ti)", "isotope": "35Cl", "quadrupole_coupling_size_MHz": 4.45, "highest_NQR_line_MHz": 2.25}}}, "ground_state": {"method": "r²SCAN+U", "program": "dft", "energy_above_hull_meV_per_atom": 0, "magnetic_order": "ferrimagnetic", "kind_of_order_is_decided_in_this_method": false}, "notes_on_the_results": {"notes": ["By Löwdin's projections, Cl23's p orbital along the axis of Vzz holds 1.92 electrons, and the two across it 1.80 each on average; Cl39's p orbital along the axis of Vzz holds 1.91 electrons, and the two across it 1.79 each on average; Cl43's p orbital along the axis of Vzz holds 1.91 electrons, and the two across it 1.79 each on average. These counts move charge from anions to cations, so they compare only between sites with like neighbours, and to about 0.03 electron. In our tests an imbalance of under 0.2 electron followed the gradient poorly.", "Where the asymmetry is near 1, Vzz's sign and axis say little.", "The remaining notes are on the crystal's structure and ground state.", "The crystal's relaxation began in space group Pnma with 64 atoms in the primitive cell, and didn't keep that symmetry.", "The magnetic order is undecided, since the lowest states are too close to rank with confidence.", "The gap depends on the order: in r²SCAN+U and on the same k-points, another state, with a net moment of 2.0 μB per formula unit, has a gap that is 0.08 eV narrower.", "Against the structure on which the magnetic orders were first compared, the lowest one's relaxation shifts atoms by up to 0.12 Å.", "The electrons with a U may settle in several states, and this is the lowest that a search found in this cell."]}, "run_times": {"this_property": ["r²SCAN+U single point with electric field gradients (64 atoms, 24 k-points, spin-polarised): 8.6 min on 16 vCPUs (AMD EPYC).", "r²SCAN+U single point (64 atoms, 24 k-points, spin-polarised): 23 min on 16 vCPUs (Intel Xeon).", "Together these used 8.5 vCPU-hours."]}}